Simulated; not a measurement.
{"material": "Mo₀.₅W₀.₅Se₂ on PtSe₂", "family": "stacked monolayers of transition-metal dichalcogenides", "design": {"first": "PtSe2", "second": "Mo0.5W0.5Se2"}, "what": "The band offsets of one monolayer on another. The barrier for an electron is the second sheet's conduction edge less the first's, and for a hole the first's valence edge less the second's. Where a sheet's two faces are of different elements, the one named last faces the other sheet. A polar sheet's free structure may be given either way up. No sheet's stability was tested. Structures are Cartesian, in Å.", "method": "Each free sheet is relaxed in r²SCAN+rVV10 within its structure type, after a rough relaxation in PBEsol. Its band edges against the vacuum are HSE06's, with r²SCAN's shift by spin–orbit coupling. A slightly strained common cell, relaxed in r²SCAN+rVV10, adds the dipole that joining makes. It stands for a twisted or incommensurate stack, on which the spacing and binding depend. The sheets' mixing of states and screening of each other are left out, as are excitons, and an alloy is one ordered cell. All is in VASP, without spin polarisation.", "check_against_measurements": {"summary": "Five measured barriers for electrons, all between dichalcogenides of Mo, W or Pt, were missed by 0.07 eV on average, and the difference between two that share a sheet by 0.13 eV, against 0.29 for predicting no change. Three are differences of excitons' energies that neglect their binding, so are probably too small (Baranowski 2017, Catanzaro 2023, Zhao 2024), one is converted from a valence offset (Li 2021, with Goryca 2019's gaps), and the only one from tunnelling spectra was missed by 0.26 eV (Zhang 2025). No polar sheet, no sheet of Zr, Hf or Pd, and no gap or binding energy was checked.", "properties": {"barrier for electrons": {"bar": "missed, with only five measured junctions and four independent changes, where it asks for six of each (their error in a change was 0.13 eV, against 0.29 for predicting none)", "least_change_taken_as_resolved": "0.3 eV"}}, "failed": {"barrier for holes": "an error in a change of 1.12 eV, against a bar of 0.35 and 1.07 for predicting no change, mostly through three doubtful measurements among nine"}}, "first": {"name": "PtSe2", "formula": "PtSe2", "structure_type": "octahedra, like CdI₂", "edges_against_the_facing_vacuum_eV": {"r2SCAN": {"valence": -5.928, "conduction": -4.34}, "HSE06": {"valence": -6.099, "conduction": -4.167}, "HSE06_with_spin_orbit_shift": {"valence": -5.895, "conduction": -4.154}}, "edges_in_this_cell's_zone": ["Γ", "0.49 Å⁻¹ from Γ"], "gap_eV": 1.741, "least_direct_gap_eV": 2.075, "vacuum_rise_from_far_to_facing_side_eV": 0.0, "before_relaxing": {"symbols": ["Se", "Pt", "Se"], "cell": [[3.6608, 0.0, 0.0], [-1.8304, 3.170346, 0.0], [0.0, 0.0, 16.888908]], "positions": [[-0.0, 2.113564, 7.0], [0.0, 0.0, 8.444454], [1.8304, 1.056782, 9.888908]]}, "relaxed": {"symbols": ["Se", "Pt", "Se"], "cell": [[3.688999, 0.0, 0.0], [-1.844499, 3.194767, 0.0], [0.0, 0.0, 16.65252]], "positions": [[-0.0, 2.129845, 7.0], [-0.0, 0.0, 8.32626], [1.844499, 1.064922, 9.65252]]}}, "second": {"name": "Mo0.5W0.5Se2", "formula": "MoWSe4", "structure_type": "trigonal prisms, with the metals ordered in a 2×2 cell", "edges_against_the_facing_vacuum_eV": {"r2SCAN": {"valence": -5.431, "conduction": -3.841}, "HSE06": {"valence": -5.625, "conduction": -3.689}, "HSE06_with_spin_orbit_shift": {"valence": -5.459, "conduction": -3.7}}, "edges_in_this_cell's_zone": ["K", "K"], "gap_eV": 1.759, "least_direct_gap_eV": 1.759, "vacuum_rise_from_far_to_facing_side_eV": -0.0, "before_relaxing": {"symbols": ["Se", "Mo", "Se", "Se", "Mo", "Se", "Se", "W", "Se", "Se", "W", "Se"], "cell": [[6.7072, 0.0, 0.0], [-3.3536, 5.808606, 0.0], [0.0, 0.0, 17.349461]], "positions": [[-0.0, 1.936202, 7.0], [0.0, 0.0, 8.674731], [-0.0, 1.936202, 10.349461], [-1.6768, 4.840505, 7.0], [-1.6768, 2.904303, 8.674731], [-1.6768, 4.840505, 10.349461], [3.3536, 1.936202, 7.0], [3.3536, 0.0, 8.674731], [3.3536, 1.936202, 10.349461], [1.6768, 4.840505, 7.0], [1.6768, 2.904303, 8.674731], [1.6768, 4.840505, 10.349461]]}, "relaxed": {"symbols": ["Se", "Mo", "Se", "Se", "Mo", "Se", "Se", "W", "Se", "Se", "W", "Se"], "cell": [[6.614551, 0.000337, 0.0], [-3.306984, 5.727864, 0.0], [0.0, 0.0, 17.327171]], "positions": [[0.001063, 1.909902, 7.0], [0.004813, 0.002779, 8.663585], [0.001063, 1.909902, 10.327171], [-1.652429, 4.773834, 7.0], [-1.648679, 2.866711, 8.663585], [-1.652429, 4.773834, 10.327171], [3.306635, 1.909087, 7.002465], [-0.004978, 5.72499, 8.663585], [3.306635, 1.909087, 10.324706], [1.653143, 4.773019, 7.002465], [1.648514, 2.861058, 8.663585], [1.653143, 4.773019, 10.324706]]}}, "alignment": "type II, with electrons in PtSe₂ and holes in Mo₀.₅W₀.₅Se₂, 1.36 eV apart", "barriers_from_first_into_second_eV": {"electron": 0.399, "hole": -0.38}, "stack": {"principal_strains": [[-0.0027, -0.0027], [0.0028, 0.0027]], "spacing_A": 3.491, "rigid_binding_meV_per_A2": 15.94, "rise_of_second_sheet_by_the_dipole_eV": -0.056, "before_relaxing": {"symbols": ["Se", "Pt", "Se", "Se", "Pt", "Se", "Se", "Pt", "Se", "Se", "Pt", "Se", "Se", "Pt", "Se", "Se", "Pt", "Se", "Se", "Pt", "Se", "Se", "Pt", "Se", "Se", "Pt", "Se", "Se", "Pt", "Se", "Se", "Pt", "Se", "Se", "Pt", "Se", "Se", "Pt", "Se", "Se", "Mo", "Se", "Se", "Mo", "Se", "Se", "W", "Se", "Se", "W", "Se", "Se", "Mo", "Se", "Se", "Mo", "Se", "Se", "W", "Se", "Se", "W", "Se", "Se", "Mo", "Se", "Se", "Mo", "Se", "Se", "W", "Se", "Se", "W", "Se", "Se", "Mo", "Se", "Se", "Mo", "Se", "Se", "W", "Se", "Se", "W", "Se"], "cell": [[13.265037, 0.0, 0.0], [-6.631937, 11.487524, 0.0], [0.0, 0.0, 23.255691]], "positions": [[-1.530119, 9.131109, 7.0], [-3.060626, 10.603868, 8.32626], [-3.570923, 8.542006, 9.65252], [2.041193, 8.247453, 7.0], [0.510686, 9.720213, 8.32626], [0.000388, 7.65835, 9.65252], [5.612504, 7.363797, 7.0], [4.081997, 8.836557, 8.32626], [3.571699, 6.774694, 9.65252], [9.183815, 6.480142, 7.0], [7.653308, 7.952901, 8.32626], [7.14301, 5.891039, 9.65252], [-0.50991, 5.596486, 7.0], [-2.040417, 7.069245, 8.32626], [-2.550715, 5.007383, 9.65252], [3.061401, 4.71283, 7.0], [1.530894, 6.18559, 8.32626], [1.020596, 4.123727, 9.65252], [6.632713, 3.829175, 7.0], [5.102206, 5.301934, 8.32626], [4.591908, 3.240072, 9.65252], [10.204024, 2.945519, 7.0], [8.673517, 4.418278, 8.32626], [8.163219, 2.356416, 9.65252], [0.510299, 2.061863, 7.0], [-1.020209, 3.534623, 8.32626], [11.73453, 1.47276, 9.65252], [4.08161, 1.178208, 7.0], [2.551103, 2.650967, 8.32626], [2.040805, 0.589104, 9.65252], [7.652921, 0.294552, 7.0], [6.122414, 1.767311, 8.32626], [-1.019821, 11.192973, 9.65252], [4.592296, 10.89842, 7.0], [9.693725, 0.883656, 8.32626], [2.551491, 10.309317, 9.65252], [-5.10143, 10.014764, 7.0], [0.0, 0.0, 8.32626], [6.122802, 9.425661, 9.65252], [3.625485, 3.998615, 16.255691], [3.621724, 5.910976, 14.592106], [3.625485, 3.998615, 12.92852], [5.283469, 1.126734, 16.255691], [5.279708, 3.039095, 14.592106], [5.283469, 1.126734, 12.92852], [0.310933, 3.999601, 16.253226], [3.631543, 0.173051, 14.592106], [0.310933, 3.999601, 12.930985], [1.968918, 1.12772, 16.253226], [1.973559, 3.044932, 14.592106], [1.968918, 1.12772, 12.930985], [0.309516, 9.742377, 16.255691], [0.305755, 11.654737, 14.592106], [0.309516, 9.742377, 12.92852], [1.9675, 6.870496, 16.255691], [1.96374, 8.782857, 14.592106], [1.9675, 6.870496, 12.92852], [-3.005035, 9.743363, 16.253226], [0.315575, 5.916813, 14.592106], [-3.005035, 9.743363, 12.930985], [-1.347051, 6.871482, 16.253226], [-1.34241, 8.788693, 14.592106], [-1.347051, 6.871482, 12.930985], [10.258003, 3.998615, 16.255691], [10.254242, 5.910976, 14.592106], [10.258003, 3.998615, 12.92852], [11.915987, 1.126734, 16.255691], [11.912226, 3.039095, 14.592106], [11.915987, 1.126734, 12.92852], [6.943452, 3.999601, 16.253226], [10.264061, 0.173051, 14.592106], [6.943452, 3.999601, 12.930985], [8.601436, 1.12772, 16.253226], [8.606077, 3.044932, 14.592106], [8.601436, 1.12772, 12.930985], [6.942034, 9.742377, 16.255691], [6.938274, 11.654737, 14.592106], [6.942034, 9.742377, 12.92852], [8.600019, 6.870496, 16.255691], [8.596258, 8.782857, 14.592106], [8.600019, 6.870496, 12.92852], [3.627483, 9.743363, 16.253226], [6.948093, 5.916813, 14.592106], [3.627483, 9.743363, 12.930985], [5.285468, 6.871482, 16.253226], [5.290109, 8.788693, 14.592106], [5.285468, 6.871482, 12.930985]]}, "relaxed": {"symbols": ["Se", "Pt", "Se", "Se", "Pt", "Se", "Se", "Pt", "Se", "Se", "Pt", "Se", "Se", "Pt", "Se", "Se", "Pt", "Se", "Se", "Pt", "Se", "Se", "Pt", "Se", "Se", "Pt", "Se", "Se", "Pt", "Se", "Se", "Pt", "Se", "Se", "Pt", "Se", "Se", "Pt", "Se", "Se", "Mo", "Se", "Se", "Mo", "Se", "Se", "W", "Se", "Se", "W", "Se", "Se", "Mo", "Se", "Se", "Mo", "Se", "Se", "W", "Se", "Se", "W", "Se", "Se", "Mo", "Se", "Se", "Mo", "Se", "Se", "W", "Se", "Se", "W", "Se", "Se", "Mo", "Se", "Se", "Mo", "Se", "Se", "W", "Se", "Se", "W", "Se"], "cell": [[13.265037, 0.0, 0.0], [-6.631937, 11.487524, 0.0], [0.0, 0.0, 23.480048]], "positions": [[-1.529276, 9.13121, 7.0], [-3.0598, 10.602355, 8.333496], [-3.572197, 8.539373, 9.667193], [2.040204, 8.2472, 7.000253], [0.510464, 9.720052, 8.333301], [0.001903, 7.659864, 9.669044], [5.611283, 7.364218, 7.001564], [4.081152, 8.835846, 8.334481], [3.570788, 6.773367, 9.668829], [9.183964, 6.480755, 7.002052], [7.653611, 7.950977, 8.335342], [7.141962, 5.890817, 9.670442], [-0.509985, 5.597998, 7.000747], [-2.040262, 7.069543, 8.333738], [-2.549003, 5.013895, 9.665819], [3.061729, 4.712864, 7.002062], [1.531749, 6.186314, 8.333386], [1.026583, 4.125227, 9.660555], [6.632943, 3.828806, 7.002918], [5.102645, 5.302409, 8.335907], [4.596182, 3.236934, 9.667299], [10.2046, 2.946051, 7.001363], [8.673289, 4.418626, 8.335381], [8.162329, 2.359771, 9.667629], [0.510466, 2.061864, 7.002026], [-1.020646, 3.536104, 8.333068], [11.731144, 1.476606, 9.657623], [4.082267, 1.176231, 7.000828], [2.552796, 2.651761, 8.333472], [2.042393, 0.583772, 9.658796], [7.65247, 0.293628, 7.001016], [6.121742, 1.766888, 8.33471], [-1.018358, 11.189319, 9.668809], [4.590904, 10.897813, 7.001697], [9.690782, 0.883948, 8.333495], [2.546481, 10.31062, 9.666242], [-5.101374, 10.014056, 7.001858], [-0.000556, -0.000836, 8.332806], [6.116434, 9.422053, 9.663438], [3.625512, 3.999216, 16.477604], [3.621183, 5.912364, 14.815207], [3.620973, 4.002472, 13.154515], [5.283967, 1.127029, 16.476663], [5.278387, 3.04028, 14.815279], [5.282409, 1.130847, 13.152406], [0.310693, 4.000698, 16.475892], [3.633332, 0.174666, 14.81744], [0.304097, 3.997761, 13.165693], [1.970161, 1.128665, 16.476882], [1.973384, 3.048021, 14.820274], [1.968382, 1.133841, 13.167616], [0.309124, 9.74203, 16.476016], [6.937057, 0.166513, 14.814423], [0.310088, 9.74211, 13.148981], [1.9673, 6.870724, 16.476317], [1.963272, 8.782204, 14.814321], [1.96511, 6.869903, 13.151209], [-3.003933, 9.743522, 16.473734], [0.314384, 5.917843, 14.815853], [-3.003095, 9.748345, 13.156849], [-1.346905, 6.872393, 16.473552], [-1.341294, 8.789513, 14.813698], [-1.349976, 6.870577, 13.154294], [10.256649, 3.998481, 16.477932], [-3.011825, 5.909736, 14.815359], [10.255269, 3.992306, 13.156259], [11.915471, 1.126182, 16.480048], [-1.355372, 3.037798, 14.821492], [11.918715, 1.122697, 13.167055], [6.943472, 3.999854, 16.472809], [10.264245, 0.170668, 14.818679], [6.942669, 3.99927, 13.153077], [8.601392, 1.127859, 16.474299], [8.605219, 3.04395, 14.815751], [8.603549, 1.124141, 13.156979], [6.942308, 9.741373, 16.478779], [0.306519, 0.166652, 14.822879], [6.948567, 9.744795, 13.159964], [8.600115, 6.87011, 16.476182], [-4.666916, 8.782355, 14.816725], [8.601194, 6.870032, 13.150514], [3.62782, 9.742643, 16.474098], [6.949069, 5.916699, 14.813763], [3.63308, 9.740992, 13.158269], [5.286296, 6.87182, 16.473369], [5.293009, 8.788648, 14.816508], [5.288471, 6.872879, 13.152986]]}}, "run_times": ["r²SCAN+rVV10 relaxation of a free sheet in VASP, on 9×9 k-points (3 atoms): 258 s on 16 vCPUs (Intel Xeon).", "r²SCAN and HSE06 bands of a free sheet in VASP, on 12×12 k-points (3 atoms): 101 s on 16 vCPUs (AMD EPYC).", "r²SCAN bands of a free sheet with spin–orbit coupling in VASP, on 24×24 k-points (3 atoms): 111 s on 16 vCPUs (AMD EPYC).", "r²SCAN+rVV10 relaxation of a free sheet in VASP, on 5×5 k-points (12 atoms): 2,702 s on 16 vCPUs (Intel Xeon).", "r²SCAN and HSE06 bands of a free sheet in VASP, on 6×6 k-points (12 atoms): 463 s on 60 vCPUs (Intel Xeon).", "r²SCAN bands of a free sheet with spin–orbit coupling in VASP, on 6×6 k-points (12 atoms): 241 s on 60 vCPUs (Intel Xeon).", "r²SCAN+rVV10 search for the stack's spacing in VASP, on 2×2 k-points (87 atoms): 1,880 s on 60 vCPUs (AMD EPYC).", "r²SCAN+rVV10 relaxation of the stack in VASP, on 2×2 k-points (87 atoms): 1,026 s on 60 vCPUs (Intel Xeon).", "r²SCAN+rVV10 energy and dipole of the stack in VASP, on 2×2 k-points (87 atoms): 651 s on 60 vCPUs (AMD EPYC).", "r²SCAN+rVV10 energy and dipole of the stack's lower sheet in VASP, on 2×2 k-points (39 atoms): 526 s on 60 vCPUs (AMD EPYC).", "r²SCAN+rVV10 energy and dipole of the stack's upper sheet in VASP, on 2×2 k-points (48 atoms): 684 s on 60 vCPUs (AMD EPYC)."]}